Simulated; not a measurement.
{"formula": "Y6MgRh2", "space_group": "Immm", "property": "Bader charges", "method": {"name": "r²SCAN, with Bader's analysis of the density", "program": "our DFT code", "known_error": "In our tests on over 100 crystals, our DFT code's and VASP's mean charges of an element differed by 0.01 e in the median, and by about 0.3 e at most, in perchlorates, where our DFT code's match a calculation with all the electrons."}, "notes": ["Sites are numbered by element in the order of the structure's list, and are given only where an element's atoms differ by 0.05 e or more.", "A Bader charge is not an oxidation state: in a salt it's usually smaller, and in an alloy it also counts how the atoms share the space.", "Our own script averages the atoms' charges, and gives any maximum of the density on a bond between two like atoms of a non-metal or metalloid to those atoms.", "Electrons between the atoms, as in an electride, count as an atom's unless the density has a maximum there."], "structure": {"cell": {"a": 9.454, "b": 9.676, "c": 10.439}, "sites": [["Y", "8l", 0, 0.2002, 0.2359], ["Y", "8m", 0.3098, 0, 0.3245], ["Y", "8n", 0.287, 0.1809, 0], ["Mg", "2a", 0, 0, 0], ["Mg", "2c", 0.5, 0.5, 0], ["Rh", "4g", 0, 0.3279, 0], ["Rh", "4j", 0.5, 0, 0.1287]], "relaxed_in": "r²SCAN", "starting_structure": "a calculated one from the Alexandria database"}, "values": {"mean_charges_e": {"Y": 1.03, "Mg": -1.18, "Rh": -2.51}, "charges_of_unlike_sites_e": {"Y1": 0.73, "Y2": 1.17, "Y3": 1.21, "Mg1": -0.75, "Mg2": -1.62, "Rh1": -2.65, "Rh2": -2.36}, "mean_basin_volumes_Å3": {"Y": 22.9, "Mg": 33.9, "Rh": 33.7}}, "ground_state": {"method": "r²SCAN", "program": "our DFT code", "energy_above_hull_meV_per_atom": 19, "magnetic_order": "none"}, "run_times": {"this_property": ["Our DFT code, r²SCAN single point with Bader charges (18 atoms, 192 k-points): 23 s on 16 vCPUs (AMD EPYC)."]}}